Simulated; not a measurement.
{"formula": "SrPdAsO6", "space_group": "P312", "property": "orbital make-up of the electronic states", "method": {"name": "r²SCAN, with Löwdin's projections of the states", "program": "our DFT code", "known_error": "In our tests on 61 crystals, our DFT code and VASP agreed within 0.05 eV on a centre and 1 point on a share nine times in ten, but another choice of orbitals often changes a share by 10 to 60% of itself, and typically moves a centre by 0.1 eV, or by 0.3 for an early metal's d and 0.7 for a metal's p."}, "notes": ["Our DFT code projects the states on free atoms' orbitals, made orthogonal by Löwdin's method, and our own script averages over energy, so counts and shares are approximate.", "A shell's centre is the mean energy of the middle 80% of its filled states, over all its element's atoms, and its marks are the means around their 10% and 90% points. Its count includes its share of the bonds, so a formally empty shell has one too.", "What a shell has below the lowest energy that is counted, as in the 2s bands of N, O and F, is left out, so its count can be short.", "Energies are from the Fermi level, and states are counted down to −12 eV, or −17 for As 4s. A shell may have gaps between its marks, so its centre is a mean and needn't be a level. Weight in a distant band can pull a mark far out, and the centre too.", "Densities of states are of both spins, and are converged to about 5%, except beside narrow peaks and in dips. Those at the Fermi level are averaged over about 0.1 eV, so beside a steep edge they take in its tail.", "The rest of the states lies in shells that aren't named, such as most elements' outer s, or in no orbital, as between the atoms. Most metals' empty p shells aren't projected on, so their neighbours' counts and shares take in part of that weight.", "The empty d shell of Sr is projected on for the shares, and not for the counts.", "The d shell of Sr is wide enough to take in part of the neighbours' states, so its weight at the Fermi level can be too high.", "The remaining notes are on the crystal's structure and ground state.", "Without a U, r²SCAN can turn an insulating oxide or halide with moments into a metal.", "r²SCAN can give a metal moments that are too large, or that the real one lacks, and can choose the wrong order."], "caution": "The crystal's structure or ground state is in some doubt; see the notes after the results.", "values": {"filled_shells": {"Pd 4d": {"electrons_per_atom": 7.7, "centre_eV": -4.07, "lower_mark_eV": -6.3, "upper_mark_eV": -0.6}, "As 4s": {"electrons_per_atom": 0.6, "centre_eV": -9.04, "lower_mark_eV": -9.3, "upper_mark_eV": -6.3}, "As 4p": {"electrons_per_atom": 1.1, "centre_eV": -5.3, "lower_mark_eV": -6.6, "upper_mark_eV": -2.8}, "O 2p": {"electrons_per_atom": 4.9, "centre_eV": -2.7, "lower_mark_eV": -6.0, "upper_mark_eV": -0.7}}, "states_at_the_fermi_level_per_eV_per_atom": 0.32, "mean_states_per_eV_per_atom_in_ranges_from_the_fermi_level": {"−1.5 to 0 eV": 0.81, "−0.3 to 0 eV": 0.55, "0 to 0.3 eV": 0.34, "0 to 1.5 eV": 0.075}, "shares_at_the_fermi_level_percent": {"O 2p": 75, "Pd 4d": 22, "Sr 4d": 1, "the rest": 2}, "states_at_the_fermi_level_per_eV_per_atom_of_its_element": {"Sr 4d": 0.02, "Pd 4d": 0.64, "As 4s": 0.003, "As 4p": 0.011, "O 2p": 0.36}}, "structure": {"cell": {"a": 5.03, "c": 5.432}, "sites": [["Sr", "1a", 0, 0, 0], ["Pd", "1d", "1/3", "2/3", 0.5], ["As", "1f", "2/3", "1/3", 0.5], ["O", "6l", 0.3853, 0.0206, 0.6939]], "relaxed_in": "r²SCAN", "starting_structure": "a calculated one from the Alexandria database"}, "ground_state": {"method": "r²SCAN", "program": "our DFT code", "energy_above_hull_meV_per_atom": 96, "magnetic_order": "ferromagnetic", "kind_of_order_is_decided_in_this_method": false}, "notes_on_the_results": {"notes": ["Within 1.5 eV of the Fermi level the density of states, per eV and atom and averaged over about 0.1 eV, is highest (1.19) at the lower end of that range. Within 1.5 eV of the Fermi level it is lowest (0.000) at +1.30 eV.", "The remaining notes are on the crystal's structure and ground state.", "The magnetic order is undecided, since the lowest states are too close to rank with confidence.", "The Pd ions lie on a symmetry axis and, by a rough count from the net moment, may have their d level partly filled. Uniform strains that split it led to no clearly lower state, but no run started from a Jahn–Teller distortion that alternates from ion to ion. So r²SCAN could have missed a gap that needs such a distortion, or an order of the orbitals or charges."]}, "run_times": {"this_property": ["Our DFT code, r²SCAN single point with density of states, 2 runs (9 atoms, 448 k-points, 2,700-point k-mesh for the density of states, spin-polarised): 43 to 47 s each on 16 vCPUs (AMD EPYC).", "Of these, the runs added for the analysis of the shells (methods run: r²SCAN) used 13 vCPU-minutes.", "Of these, the runs added for the analysis of the Fermi level (methods run: r²SCAN) used 11 vCPU-minutes.", "A calculation may also rest on runs that weren't added for it."]}}